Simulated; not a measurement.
{"formula": "Cs4EuSn3Se9", "space_group": "R3", "property": "Mössbauer parameters", "of": {"nucleus": "119Sn"}, "method": {"name": "r²SCAN+rVV10", "program": "dft", "known_error": "In our tests its isomer shifts missed 27 measured ones by 0.12 mm/s on average, and its splittings were typically a quarter off, and too large for tin(II)."}, "notes": ["The parameters are for atoms at rest. Velocities are for the γ ray of 23.87 keV. The splitting has the sign of eQVzz, for the excited level's tabulated quadrupole moment Q of −132 mb (Stone, IAEA, INDC(NDS)-0833, 2021).", "The hyperfine field rests on the calculated magnetic order, leaves out its orbital and dipolar parts, and isn't given as a value. At Sb in Pd₂MnSb it was 15% too large (Phys. Rev. C 13, OSTI 7362589).", "The isomer shift is against CaSnO₃ or SnO₂, from the density at the nucleus by a straight line that is fitted to the measured shifts of 27 sites. How well it ranks similar crystals hasn't been tested.", "Spin–orbit coupling is left out, which can move the gradients at and beside Eu and Sn. In our tests it moved some heavy elements' by next to nothing, and Bi's in Bi₂Se₃ by over half.", "The gradients are those of the magnetic state, whose order, uneven filling of the orbitals or slight distortion can give a site a gradient or an asymmetry that the structure's symmetry forbids.", "Where the asymmetry is near 1, the signs and Vzz's axis say little.", "The remaining notes are on the crystal's structure and ground state.", "r²SCAN can make the volume of a compound of divalent Eu 5% too small.", "r²SCAN puts europium's filled 4f states too high, so the real gap may be much wider than r²SCAN's.", "The ground state's two gaps alone don't show whether spin–orbit coupling has inverted the bands.", "With spin–orbit coupling a gap in r²SCAN+rVV10 is usually too narrow, unless the bands are inverted, so it needn't be nearer the real one than the gap without.", "r²SCAN+rVV10 can choose the wrong magnetic order, or give one to a crystal that really has none."], "caution": "The crystal's structure or ground state is in some doubt; see the notes after the results.", "structure": {"cell": {"a": 14.451, "c": 9.72}, "sites": [["Cs", "3a", 0, 0, 0], ["Cs", "9b", 0.0026, 0.4408, 0.3189], ["Eu", "3a", 0, 0, 0.4645], ["Sn", "9b", 0.0163, 0.5742, 0.9165], ["Se", "9b", 0.0309, 0.595, 0.6532], ["Se", "9b", 0.0308, 0.1908, 0.2962], ["Se", "9b", 0.1705, 0.1166, 0.6835]], "relaxed_in": "r²SCAN+rVV10", "starting_structure": "a guess, made by putting other elements into another crystal's structure, and relaxing or resizing it with learned potentials"}, "values": {"sites": {"Sn": {"isomer_shift_mm_per_s": 1.61, "quadrupole_splitting_mm_per_s": -0.87, "Vzz_1e21_V_per_m2": 9.42, "asymmetry": 0.84, "Vzz_axis": "at 81° to its shortest bond (to Se)", "contact_hyperfine_field_T": null}}}, "ground_state": {"method": "r²SCAN+rVV10", "program": "dft", "energy_above_hull_meV_per_atom": 0, "magnetic_order": "ferromagnetic", "kind_of_order_is_decided_in_this_method": false}, "notes_on_the_results": {"notes": ["At Sn the calculation gives a contact hyperfine field of +25.0 T, counted as positive along the crystal's net spin moment.", "By Löwdin's projections, Sn's valence shell holds 1.25 s and 2.07 p electrons, of which the p orbital along the axis of Vzz holds 0.67 electrons, and the two across it 0.70 each on average. These counts move charge from anions to cations, so they compare only between sites with like neighbours, and to about 0.03 electron. In our tests an imbalance of under 0.2 electron followed the gradient poorly. In a few test crystals an s electron was worth about +3.6 mm/s of shift, and a p electron −0.4.", "The remaining notes are on the crystal's structure and ground state.", "The magnetic order is undecided, since the lowest states are too close to rank with confidence. The spins lie 9.0 Å or more apart and hardly couple, so they would be paramagnetic at all but the lowest temperatures."]}, "run_times": {"this_property": ["r²SCAN+rVV10 single point with electric field gradients (17 atoms, 100 k-points, spin-polarised): 7.2 min on 16 vCPUs (Intel Xeon).", "r²SCAN+rVV10 single point (17 atoms, 100 k-points, spin-polarised): 6.5 min on 16 vCPUs (Intel Xeon).", "Together these used 3.7 vCPU-hours."]}}